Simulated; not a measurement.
{"material": "amorphous La₀.₇Al₀.₃O₀.₉₁N₀.₃₉ on monolayer MoTe₂", "family": "amorphous insulators on monolayer channels", "design": {"channel": "MoTe2", "host": "La", "guest": "Al", "share": 0.3, "nitrogen": 0.3}, "what": "band alignment of amorphous La₀.₇Al₀.₃O₀.₉₁N₀.₃₉ and monolayer MoTe₂, as the mean of 16 stacks", "method": "A stack is periodic, with one perfect trigonal prismatic sheet of 12 formula units between the two faces of a film of the insulator. The film was melted and quenched alone by the learned potential PET-MAD, with every mass set to 25 u, and four hydrogens on each face, which extra anions balance (two H₂O in an oxide). Restraints kept it within 21 Å, the anions apart, and each hydrogen on an anion near its face. That potential, with D3's dispersion, laid the sheet on the film and set the stack's height. Then r²SCAN+rVV10 relaxed its atoms for up to about eight steps at Γ, and r²SCAN at one other k-point lined up the sheet and the film's middle by the potentials at their atoms. The insulator's edges are medians over 6 cells of the glass alone, which PET-MAD quenched and r²SCAN relaxed. They are from PBE0 with 1/ε∞ of exact exchange, in one snapshot of PET-MAD's zero-point and 300 K vibrations. The sheet is cut from the 2H crystal, as r²SCAN+rVV10 relaxes that. Its edges are the free sheet's in HSE06, each moved as spin–orbit coupling moves r²SCAN's. The code is our DFT code, but for the crystal, the spin–orbit shifts and the glass's ε∞, which are VASP's. The optical permittivity is from r²SCAN in VASP.", "check_against_measurements": {"summary": "This method failed its check, against 20 barriers for holes by photoemission on MoS₂ and WS₂ of one or more layers. A change of insulator was 1.31 eV off (root mean square), where 0.5 was allowed and predicting no change gives 1.28. The values were 1.0 eV off, and the worst, one each of TiO₂ and ZnO, 2.5 eV. Three changes of channel on silica were 0.95 eV off, against 0.57. Six conduction edges by internal photoemission were from 0.4 eV too low to 1.4 eV too high. These figures are from before hydrogen was tethered to the anions in the melt. The channel's gap, which the barrier for electrons subtracts, is unchecked, as are the density, the permittivity and the bonds.", "properties": {}}, "caveats": ["The barriers rest on the dipoles of the film's faces, which the potential and the assumed amount of hydrogen set, and the standard errors leave that out. The potential feels no long-range field, and nothing keeps a film unpolarised. So a stack's barriers are for the film's middle, between faces whose own can differ by 2 eV. An insulator that is grown on a sheet may meet it quite differently, and its screening of the sheet's gap isn't included.", "A stack has a gap if r²SCAN gives it over 0.3 eV at its one k-point. The others are averaged in, and the mean is unsound if they are the majority.", "By our own rule, a cell is partly crystallised if its cations' strongest Bragg peak is over half a perfect crystal's. Glassy ones have 0.15 to 0.4 of it, and some lie between.", "The hybrid's gaps of these glasses can miss those of real films by about 2 eV either way. Silica's is 9.9 eV against a measured 8.9 (Afanas'ev and Stesmans, 2000).", "The quick quench leaves defects in some films, such as molecules of water, or silicon with under four anions."], "percent_of_stacks_with_a_gap": 25.0, "channel_gap_ev": 1.373, "values": {"electron_barrier_ev": null, "hole_barrier_ev": null, "insulator_gap_ev": 3.616, "density_g_cm3": 5.341, "optical_permittivity": 4.471}, "standard_errors_of_sampling": {"electron_barrier_ev": 0.078, "hole_barrier_ev": 0.045, "insulator_gap_ev": 0.059, "density_g_cm3": 0.03, "optical_permittivity": 0.02}, "standard_deviation_between_stacks_ev": 0.108, "with_the_glass_edges_from": {"r2scan": {"electron_barrier_ev": null, "hole_barrier_ev": null}, "hse06": {"electron_barrier_ev": null, "hole_barrier_ev": null}, "dielectric_dependent_pbe0_at_rest": {"electron_barrier_ev": null, "hole_barrier_ev": null}}, "partly_crystallised_but_counted_with_the_rest": {"stacks": "0 of 16", "cells_of_the_glass": "0 of 6"}, "estimate_for_four_sheets": {"how": "No such stack was calculated. Four free sheets' edges are placed by the potentials at their outermost sheet's atoms, in the monolayer's line-up. They are from a 6×6 k-mesh, which can widen the gap by about 0.1 eV.", "electron_barrier_ev": null, "hole_barrier_ev": null, "channel_gap_ev": 1.36}, "definitions": "The barrier for holes is the channel's valence edge less the insulator's, and that for electrons is the insulator's conduction edge less the channel's. By our own rule, the glass's valence edge passes over one filled level for every 20 anions, which in oxides usually puts it 0.2 to 0.7 eV under the highest, and with nitrogen can put it further. Its conduction edge passes over up to as many empty levels that are spread over fewer than ten atoms.", "notes_on_the_results": {"why_null": "Most of this design's stacks have no gap, so charge can cross their interfaces and pin the line-up. The mean barriers are left null, as are those of each stack with no gap."}, "run_times": ["r²SCAN and HSE06 on the channel in our DFT code, 2 runs (3 to 12 atoms): 17 to 235 s each on 16 vCPUs (AMD EPYC, Intel Xeon).", "melt, quench and vibrations of the glass with PET-MAD, 6 runs (99 atoms): 1,739 to 2,345 s each on 4 vCPUs (AMD EPYC).", "r²SCAN relaxation of the glass in our DFT code, 6 runs (99 atoms): 188 to 431 s each on 16 vCPUs (AMD EPYC).", "levels of the glass in our DFT code, once with HSE06 and twice with dielectric-dependent PBE0, 6 runs (99 atoms): 230 to 363 s each on 16 vCPUs (AMD EPYC).", "melt and quench of the film with PET-MAD, 16 runs (150 atoms): 1,892 to 2,724 s each on 4 vCPUs (AMD EPYC).", "relaxation of the sheet on the film with PET-MAD and D3, 16 runs (186 atoms): 389 to 907 s each on 4 vCPUs (AMD EPYC).", "r²SCAN+rVV10 relaxation of the stack in our DFT code, 16 runs (186 atoms): 154 to 288 s each on 16 vCPUs (AMD EPYC, Intel Xeon)."]}